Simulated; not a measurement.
{"fragment": "Rh(CH2CHCH2)", "formula": "RhC3H5", "covered_by": "I*, 3 in the cell, or 3.0 a nm²", "face": "RhAl(110)", "about": "Part of a network of reactions for the thermal atomic layer deposition of RhAl on itself. The slab was cut from the crystal at rev-vdW-DF2's lattice (a = 2.990 Å), and is 6.4 Å thick, with its lowest 50% of atoms held and Al and Rh outermost. In rev-vdW-DF2 it had the lowest surface energy of 8 endings of 5 low-index faces that aren't polar, each in its smallest cell, at chemical potentials midway between those of the film's equilibria with its two neighbouring solids. In rev-vdW-DF2's tests of this slab with Cl, CO and an adatom, a finer k-mesh than the energies' moved an energy of adsorption by up to 0.04 eV (2.3%), a wider cell (where the site was the same) by 0.009 eV (0.5%), and more held layers by 0.06 eV (3.7%), where the percentages are of those energies' mean size.", "method": "Plane-wave PAW DFT in our DFT code. rev-vdW-DF2 made the structures and vibrations, from starts that learned potentials proposed, and r²SCAN+rVV10, optB88-vdW and RPBE are single points on those structures. optB88-vdW is close kin to rev-vdW-DF2, so their agreement shows little. RPBE has no dispersion, so it binds large fragments too weakly, to the slab and to each other. A star marks what is adsorbed. Energies are electronic, with no zero-point energy unless they say so. PET-MAD ran with D3 dispersion. The slab is Al32Rh32, with its lowest 32 atoms held, in a cell of 1.01 nm² by 25 Å, with a dipole correction. Its k-mesh is 2×2 shifted for structures and 3×3 for energies, which are extrapolated from a Gaussian smearing of 0.2 eV. Each energy had a search for lower electronic states. rev-vdW-DF2's also tested for a magnet, and the other methods have spin only where it found one. In a bond or a structure the slab's atoms are marked (s) and the layer's (l), and z is from the slab's highest atom under the layer alone. Atoms count as bonded within 1.22 times the sum of their covalent radii plus 0.1 Å, and hollows of different stacking aren't told apart. Wavenumbers are with the slab held still, so by the reduced mass the stretch of a bond to one of its atoms is too low, by up to about half where that atom is much the lighter. The layer is held still too, so the stretch of a heavy atom's bond to one of its light atoms can be several times too low. The layer's copies are spectators, and whatever the equation names is added to them. Every structure has that same count, which stay whole on the slab but are arranged anew, and its energy is taken against the layer alone, as its own search arranged it, which needn't be the lowest way. What is added can squeeze the spectators into the rest of a small cell, which can cost more than on a wide face at this coverage. Only a metal atom that is added, bare or in a complex, may bond to spectators, and not if one of its ligands is their like. Any other bond to one counts as another species, and so as another step. Whether such a layer would form, or last at a process's temperature, isn't tested here.", "the_layer_alone_in_rev-vdW-DF2": {"copies_by_their_bonds": {"I to 1 Al and 2 Rh": 3}}, "known_errors": ["Against 9 binding energies of H, O and small molecules on Ru, Rh and Ir, derived from measurements, the mean absolute error was 0.33 eV (29% of the mean size) in rev-vdW-DF2, 0.49 (43%) in r²SCAN+rVV10, 0.33 (29%) in optB88-vdW and 0.29 (25%) in RPBE. In rev-vdW-DF2, all of them were too strong. RPBE's error is mostly that of NH₃ and two alkanes, which it binds too weakly or not at all. In rev-vdW-DF2, 7 differences between them of over 0.2 eV (0.61 on average) were 25% off, and 100% had the right sign. So rev-vdW-DF2 missed our pass mark (0.2 eV and 25%, with differences under 50% off and 85% right in sign). Trends between faces are barely tested. No measured case had a halogen, a precursor or a large ligand, or was on Mo or a compound.", "In all 26 whole reactions that were checked against tabulated enthalpies (of metal halides, carbonyls and RuO₄), all four methods put the way from the gaseous precursor to the film too far uphill, by a mean 1.6 to 1.9 eV a molecule (47% to 57% of the mean size). Their spread doesn't show this error, and how it's shared among the steps is unknown.", "That check is of clean faces. Among spectators only two values were checked, water's binding among O on Ru and CO's barrier to burning among O on Rh (with 0.44 of a layer, against the measured 0.5), and the mean absolute error was 0.18 eV (20% of the mean size) in rev-vdW-DF2, 0.33 (37%) in r²SCAN+rVV10, 0.18 (21%) in optB88-vdW and 0.27 (30%) in RPBE. These are too few for a pass.", "A lower arrangement may exist. A fragment that is no step's reactant has seldom had such a start.", "Of 161 random states and tops on covered faces, a search twice as long from another seed found one lower by over 0.1 eV for 29 (18%), by 1.12 eV at most, and only a higher one for 25. It found one for 1 of the 2 that had none.", "In 14 random cases with no spin in the narrower cells, VASP's r²SCAN+rVV10 gave the saddles' heights over their two ends within 0.008 eV of this program's on average (1.0% of their mean size), and 0.04 eV at worst."], "search": "The learned potential PET-MAD relaxed 72 starts, and then 32 changes to the lowest. Another learned potential relaxed the lowest again. DFT relaxed 5 of the proposed structures.", "reaction": "Rh(solid) + 3 CH4(g) → Rh(CH2CHCH2)* + 3.5 H2(g)", "its_energy_eV": {"covered": {"rev-vdW-DF2": 2.43, "r²SCAN+rVV10": 2.56, "optB88-vdW": 2.38, "RPBE": 3.42, "range": "1.04 eV, 39% of their mean size (0.18 eV without RPBE)", "signs": "agree"}, "clean": {"rev-vdW-DF2": 2.93, "r²SCAN+rVV10": 3.15, "optB88-vdW": 2.84, "RPBE": 3.54}}, "rise_from_the_clean_face_eV": {"rev-vdW-DF2": -0.5, "r²SCAN+rVV10": -0.59, "optB88-vdW": -0.46, "RPBE": -0.12, "range": "0.47 eV, 113% of their mean size (0.13 eV without RPBE)", "signs": "agree"}, "in_rev-vdW-DF2": {"bonded": "Rh to 2 Al and 2 Rh; C to 1 Rh; Rh to a spectator's I", "bonded_on_the_clean_face": "Rh to 2 Al and 1 Rh", "bonds_to_the_slab_Å": {"Rh1–Al(s)": [2.35, 2.42], "Rh1–Rh(s)": [2.76, 2.82], "C2–Rh(s)": [2.21]}, "own_bonds_Å": {"C2–H3": 1.11, "C2–H4": 1.1, "Rh1–C5": 2.19, "C2–C5": 1.47, "C5–H6": 1.1, "Rh1–C7": 2.14, "C5–C7": 1.42, "C7–H8": 1.09, "C7–H9": 1.09}, "bader_charge_e": -0.97, "bader_charges_e": {"Rh1": -0.71, "C2": -0.16, "H3": -0.03, "H4": 0.01, "C5": -0.06, "H6": 0.03, "C7": -0.11, "H8": 0.03, "H9": 0.03}, "work_function_eV": {"the_layer_alone": 4.81, "with_it": 4.46}, "wavenumbers_cm-1": "78 94 122 153 169 193 353 394 414 479 685 713 878 897 932 1006 1071 1181 1206 1342 1399 1461 2884 2974 3011 3015 3095", "to_the_nearest_spectators_Å": ["Rh1–I(l) 2.68", "H4–I(l) 3.33", "H8–I(l) 3.38"], "structure_Å": "Rh1 0.00 0.00 1.68; C2 -2.67 1.49 2.01; H3 -3.75 1.31 2.18; H4 -2.45 2.52 2.31; C5 -1.85 0.51 2.73; H6 -2.33 -0.47 2.90; C7 -0.72 0.86 3.50; H8 -0.43 1.91 3.57; H9 -0.41 0.23 4.34; Al(s) -1.01 -1.36 -0.05; Al(s) 0.72 1.33 -0.13; Rh(s) -1.91 1.17 -0.04; Rh(s) 1.65 -1.24 -0.15; I(l) 2.59 -0.12 2.33; I(l) -4.69 4.99 2.23; I(l) 1.07 4.63 2.21"}, "run_times": ["a search for a fragment's layers with the learned potential PET-MAD (74 atoms): 1,069 s on 16 vCPUs (AMD EPYC).", "anneals by molecular dynamics, and relaxations with a learned potential, and not DFT (67 atoms): 62 s on one shared H100.", "relaxations with a learned potential, and not DFT, 2 runs (67 to 76 atoms): 1 to 2 s each on one shared H100.", "rev-vdW-DF2 relaxation of a slab in our DFT code, 10 runs (67 to 76 atoms): 38 to 434 s each on 16 vCPUs (AMD EPYC, Intel Xeon).", "rev-vdW-DF2 single point on a slab in our DFT code, with a search for lower electronic states, 4 runs (67 to 76 atoms): 18 to 240 s each on 16 vCPUs (AMD EPYC, Intel Xeon).", "a search for a fragment's poses with the learned potential PET-MAD (73 atoms): 451 s on 16 vCPUs (AMD EPYC).", "a search for a fragment's poses among spectators with the learned potential PET-MAD (76 atoms): 212 s on 16 vCPUs (AMD EPYC).", "r²SCAN+rVV10 single point on a slab in our DFT code, with a search for lower electronic states, 2 runs (67 to 76 atoms): 114 to 135 s each on 16 vCPUs (AMD EPYC, Intel Xeon).", "optB88-vdW single point on a slab in our DFT code, with a search for lower electronic states, 2 runs (67 to 76 atoms): 27 to 98 s each on 16 vCPUs (AMD EPYC, Intel Xeon).", "RPBE single point on a slab in our DFT code, with a search for lower electronic states, 2 runs (67 to 76 atoms): 20 to 31 s each on 16 vCPUs (AMD EPYC).", "rev-vdW-DF2 force constants of an adsorbate by finite differences in our DFT code, 2 runs (76 atoms): 526 to 1,231 s each on 16 vCPUs (Intel Xeon)."]}